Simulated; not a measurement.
{"subject": "A step of wet etching: the Si–O bond of Si(OSiH₃)₂(OH)–OSiH₃, attacked in water by HF, with 3 further water molecules", "context": "The cluster is a free molecule that stands for one site of SiO₂, with no lattice to hold it. The etchant is met in dilute HF. Clusters and etchants are crossed systematically, so this needn't be a workable etch, and one step's rate isn't a film's etch rate.", "cluster_smiles": "O[Si:1](O[SiH3])(O[SiH3])[O:2][SiH3]", "etchant_smiles": "[FH:3]", "numbered_atoms": "1 is the centre, 2 leaves it, and 3 or an atom like it attacks. Protons on N, O, S and halogens are free to move, so the names are of the starting forms.", "total_charge": 0, "method": {"search": "A learned potential (OrbMol-v2), with a correction for the solvent that we fitted to DFT, searched at random for the complexes, intermediates and saddles, with protons passing directly or by way of the other molecules. It kept only paths on which the named etchant breaks the named bond, though a water may bind the centre too, and which leave the cluster's other bonds whole. So an attack by another of the molecules, on another bond or on a capping group may be faster. Most of that search ran on a quicker network that we taught to copy the potential, which then refined the lowest. All structures are closed shells, so no path by way of radicals, or of the solid's own electrons and holes, was searched.", "structures_and_vibrations": "B3LYP-D4 in PySCF, in a C-PCM continuum of water with SMD's radii (but at least 2 Å for metals), then converged the lowest candidates, followed each saddle downhill to both its ends by relaxations in short steps, and gave the vibrations, by differences of its forces. Its basis is def2-SVP on H to F, and def2-TZVP on heavier atoms without the main groups' f functions, with diffuse functions on N, chalcogens and halogens. Every structure, vibration and energy here is from DFT or beyond. ", "energies": "Final energies are single points by PySCF, in the def2-TZVPD basis with density fitting, in SMD's continuum of water at 25 °C, with SMD18's radii for Br and I and at least 2 Å for each metal. Elements past Kr have def2's scalar-relativistic core potentials, and there is no other relativity, no spin–orbit coupling and no counterpoise correction. The second continuum is C-PCM, with 1.2 times the van der Waals radii (1.32 Å for H, and at least 2.4 Å for metals) and no surface tensions. The values in a vacuum are on the same structures. There most ions with two or more negative charges don't bind their last electrons, which only the basis holds in. CCSD(T) is a composite estimate of its basis limit in a vacuum, with ωB97M-V's solvation energy added: Hartree–Fock in quadruple zeta, MP2's correlation extrapolated from triple and quadruple zeta (both by PySCF), and Psi4's DLPNO-CCSD(T) less its local MP2 in triple zeta, with its normal cut-offs, but for a tight one on pairs and looser ones on triples. The bases are jun-cc-pV(n+d)Z for H, B to F and Al to Cl, cc-pwCVnZ for the d block, and aug-cc-pwCVnZ less its highest diffuse shell for the heavier p block, with core potentials from Cu on. The d block's outer cores and the heavier p block's d shells are correlated, and other cores are frozen. On 14 small reactions of ours, the local approximation was 0.014 eV (0.6% of their mean size) from canonical CCSD(T) on average, and at most 0.04 eV (3%), and bound every complex a little too weakly.", "charges_and_bond_orders": "Charges, Wiberg's bond orders (both in intrinsic atomic orbitals) and frontier levels are ωB97M-V's in SMD. Atoms are numbered by their lines in that point's own structure, and angles are in degrees.", "free_energies": "A free energy adds to each method's energy the zero-point and thermal terms of a rigid rotor and harmonic oscillator, with Grimme's free-rotor entropy for soft modes, at 1 mol/L. Each state is the lowest arrangement that was found for it, with no symmetry number or entropy of conformers, so values are for one bond. Changes of conformer and of hydrogen bonds, the moves of protons away from an intermediate's centre or within the reactants' and products' complexes, and a metal's uptake of water are all taken to be fast.", "barriers_and_rates": "The barrier is the largest rise in free energy along the path, from the separate reactants, their complex, or any intermediate that is reached before that rise's top. B3LYP-D4, with estimated thermal terms, judges which minima off the path are so reached. But where such a minimum seemed deep enough to raise the barrier, and its way in lay within about 30 kJ/mol of that top, ωB97M-V at 25 °C settles it for all methods. Every method's barrier is along the path that is lowest by ωB97M-V, which needn't be its own lowest. Rates are Eyring's, with no tunnelling or recrossing. The continuum is that of pure water at 25 °C at every temperature, which is a rough stand-in for a hot or concentrated bath, and its own entropy is counted in the energy. Bringing molecules together costs a gas's entropy here, so a barrier from the separate reactants probably grows too fast with temperature, by roughly 15 kJ/mol in 100 K, and these rates give no reliable activation energy."}, "known_errors": "These calculations missed their check against measurements, in every method. On 31 measured rates of molecules in water, ωB97M-V's barriers are 13 kJ/mol (17%) off on average, which is over a hundredfold in rate. It orders 49 of 53 clearly different pairs of molecules' rates rightly, but its differences are about as far off as the measured ones are large. Against 19 etch rates of Si, Ge and their compounds, each taken as one site's barrier, it's 27 kJ/mol (30%) off, and orders only 16 of 21 clear pairs rightly, so it doesn't predict selectivities. Its 22 activation energies are 30 kJ/mol (51%) too low on average. No molecule tested an oxidation, fluoride's attack on Si, or any bond of Si or Ge but Si–O, and nothing tested HfO₂, ZrO₂, a low-k film or any III–V compound but AlN. For Si–O bonds, ωB97M-V's barriers are 13 kJ/mol (19%) too high on average for four methylsiloxanes with H₃O⁺ and OH⁻, but 30 (30%) too low against six etch rates of silica. In our own tests, three new searches in place of the one, with an earlier and less thorough way of following them up, moved 102 barriers by 4 kJ/mol (6%) on average, 13 of them by over 10, and by at most 26. Converging and vibrating the structures again in a triple-zeta basis on every atom moved 21 smaller cases' barriers by 1.2 kJ/mol (1.4%) on average, and by at most 4. The forces leave out the grid's response. Adding it, on a finer grid, moved 34 structures' free energies by 0.3 kJ/mol on average (0.4% of a typical barrier), and by at most 3.", "separate_reactants": {"about": "The zero of every level is the cluster alone at 1 mol/L, and the etchant together with its waters at 1 mol/L, each in the continuum.", "cluster": {"centre": "Si2", "centre's_charge": 1.96, "centre's_neighbours": [{"atoms": "Si2–O7", "group": "O(Si), which leaves", "length_ang": 1.622, "bond_order": 0.72, "charge": -1.02, "hydrogen_bonds_accepted": 0}, {"atoms": "Si2–O1", "group": "OH", "length_ang": 1.63, "bond_order": 0.76, "charge": -0.91, "hydrogen_bonds_accepted": 0, "angle_from_the_leaving_atom": 111}, {"atoms": "Si2–O3", "group": "O(Si)", "length_ang": 1.622, "bond_order": 0.72, "charge": -1.02, "hydrogen_bonds_accepted": 0, "angle_from_the_leaving_atom": 109}, {"atoms": "Si2–O5", "group": "O(Si)", "length_ang": 1.616, "bond_order": 0.73, "charge": -1.02, "hydrogen_bonds_accepted": 0, "angle_from_the_leaving_atom": 110}], "highest_filled_eV": -11.045, "lowest_empty_eV": 0.694}, "etchant_with_its_waters": {"molecules": "HF + 3 H₂O", "highest_filled_eV": -11.694}}, "mechanism": "associative: the centre takes a new group, and the bond breaks afterwards", "lowest_path_found": [{"point": "the reactants' complex", "molecules": "Si₄H₁₀O₄ + HF + 3 H₂O", "free_energy_at_25_C_kJ_per_mol": {"ωB97M-V": 22.9, "PBE0-D3(BJ)": 18.4, "r²SCAN-D4": 17.3, "LC-ωPBE-D3(BJ)": 21.2, "CCSD(T)": 28.2, "ωB97M-V in C-PCM": 25.1}, "energy_without_thermal_terms_by_ωB97M-V_kJ_per_mol": -31.6, "centre": "Si2", "centre's_charge": 1.94, "centre's_neighbours": [{"atoms": "Si2–O7", "group": "O(Si), which leaves", "length_ang": 1.616, "bond_order": 0.74, "charge": -1.01, "hydrogen_bonds_accepted": 0}, {"atoms": "Si2–O1", "group": "OH", "length_ang": 1.633, "bond_order": 0.75, "charge": -0.9, "hydrogen_bonds_accepted": 1, "angle_from_the_leaving_atom": 107}, {"atoms": "Si2–O3", "group": "O(Si)", "length_ang": 1.622, "bond_order": 0.72, "charge": -1.02, "hydrogen_bonds_accepted": 0, "angle_from_the_leaving_atom": 110}, {"atoms": "Si2–O5", "group": "O(Si)", "length_ang": 1.622, "bond_order": 0.73, "charge": -1.01, "hydrogen_bonds_accepted": 0, "angle_from_the_leaving_atom": 111}]}, {"point": "saddle 1", "what": "Between the two ends of its descents, Si2–F9 forms, H23 moves from F9 to O12 and H28 moves from O12 to O11.", "unstable_mode_per_cm": "155i", "that_mode_mostly_changes": ["Si2–F9", "F9–H23"], "free_energy_at_25_C_kJ_per_mol": {"ωB97M-V": 58.8, "PBE0-D3(BJ)": 63.3, "r²SCAN-D4": 52.1, "LC-ωPBE-D3(BJ)": 62.5, "CCSD(T)": 72.9, "ωB97M-V in C-PCM": 67.3}, "energy_without_thermal_terms_by_ωB97M-V_kJ_per_mol": -10.1, "centre": "Si2", "centre's_charge": 1.89, "centre's_neighbours": [{"atoms": "Si2–O7", "group": "O(Si), which leaves", "length_ang": 1.682, "bond_order": 0.62, "charge": -1.03, "hydrogen_bonds_accepted": 0}, {"atoms": "Si2–O1", "group": "OH", "length_ang": 1.664, "bond_order": 0.71, "charge": -0.88, "hydrogen_bonds_accepted": 1, "angle_from_the_leaving_atom": 95}, {"atoms": "Si2–O3", "group": "O(Si)", "length_ang": 1.645, "bond_order": 0.69, "charge": -1.01, "hydrogen_bonds_accepted": 0, "angle_from_the_leaving_atom": 99}, {"atoms": "Si2–O5", "group": "O(Si)", "length_ang": 1.64, "bond_order": 0.71, "charge": -1.01, "hydrogen_bonds_accepted": 0, "angle_from_the_leaving_atom": 99}, {"atoms": "Si2–F9", "group": "F", "length_ang": 2.092, "bond_order": 0.25, "charge": -0.6, "hydrogen_bonds_accepted": 1, "angle_from_the_leaving_atom": 177}], "other_changing_bonds": [{"atoms": "F9–H23", "length_ang": 1.335, "bond_order": 0.25}, {"atoms": "O11–H28", "length_ang": 1.462, "bond_order": 0.23}, {"atoms": "O12–H23", "length_ang": 1.069, "bond_order": 0.57}, {"atoms": "O12–H28", "length_ang": 1.052, "bond_order": 0.6}]}, {"point": "intermediate 1", "what": "an adduct", "molecules": "Si₄H₁₀O₄F⁻ + H₃O⁺ + 2 H₂O", "free_energy_at_25_C_kJ_per_mol": {"ωB97M-V": 50.0, "PBE0-D3(BJ)": 52.0, "r²SCAN-D4": 42.0, "LC-ωPBE-D3(BJ)": 53.6, "CCSD(T)": 59.4, "ωB97M-V in C-PCM": 58.2}, "energy_without_thermal_terms_by_ωB97M-V_kJ_per_mol": -29.4, "centre": "Si2", "centre's_charge": 1.9, "centre's_neighbours": [{"atoms": "Si2–O7", "group": "O(Si), which leaves", "length_ang": 1.766, "bond_order": 0.52, "charge": -0.98, "hydrogen_bonds_accepted": 1}, {"atoms": "Si2–O1", "group": "OH", "length_ang": 1.681, "bond_order": 0.69, "charge": -0.87, "hydrogen_bonds_accepted": 1, "angle_from_the_leaving_atom": 90}, {"atoms": "Si2–O3", "group": "O(Si)", "length_ang": 1.667, "bond_order": 0.66, "charge": -1.01, "hydrogen_bonds_accepted": 0, "angle_from_the_leaving_atom": 90}, {"atoms": "Si2–O5", "group": "O(Si)", "length_ang": 1.683, "bond_order": 0.65, "charge": -1.0, "hydrogen_bonds_accepted": 1, "angle_from_the_leaving_atom": 92}, {"atoms": "Si2–F9", "group": "F", "length_ang": 1.756, "bond_order": 0.46, "charge": -0.63, "hydrogen_bonds_accepted": 0, "angle_from_the_leaving_atom": 178}]}, {"point": "saddle 2", "what": "Between the two ends of its descents, H27 moves from O12 to O7.", "unstable_mode_per_cm": "459i", "that_mode_mostly_changes": ["O7–H27", "O12–H27"], "free_energy_at_25_C_kJ_per_mol": {"ωB97M-V": 46.0, "PBE0-D3(BJ)": 46.8, "r²SCAN-D4": 38.2, "LC-ωPBE-D3(BJ)": 46.1, "CCSD(T)": 57.3, "ωB97M-V in C-PCM": 51.7}, "energy_without_thermal_terms_by_ωB97M-V_kJ_per_mol": -21.3, "note": "By ωB97M-V, with the thermal terms, it lies under a neighbouring minimum, and so is no barrier from that side.", "centre": "Si2", "centre's_charge": 1.91, "centre's_neighbours": [{"atoms": "Si2–O7", "group": "O(Si), which leaves", "length_ang": 1.845, "bond_order": 0.43, "charge": -0.92, "hydrogen_bonds_accepted": 1}, {"atoms": "Si2–O1", "group": "OH", "length_ang": 1.676, "bond_order": 0.69, "charge": -0.87, "hydrogen_bonds_accepted": 1, "angle_from_the_leaving_atom": 87}, {"atoms": "Si2–O3", "group": "O(Si)", "length_ang": 1.662, "bond_order": 0.66, "charge": -1.01, "hydrogen_bonds_accepted": 0, "angle_from_the_leaving_atom": 87}, {"atoms": "Si2–O5", "group": "O(Si)", "length_ang": 1.655, "bond_order": 0.69, "charge": -1.02, "hydrogen_bonds_accepted": 0, "angle_from_the_leaving_atom": 91}, {"atoms": "Si2–F9", "group": "F", "length_ang": 1.711, "bond_order": 0.5, "charge": -0.64, "hydrogen_bonds_accepted": 0, "angle_from_the_leaving_atom": 177}], "other_changing_bonds": [{"atoms": "O7–H27", "length_ang": 1.244, "bond_order": 0.38}, {"atoms": "O12–H27", "length_ang": 1.172, "bond_order": 0.45}]}, {"point": "intermediate 2", "what": "an adduct", "molecules": "Si₄H₁₁O₄F + 3 H₂O", "free_energy_at_25_C_kJ_per_mol": {"ωB97M-V": 43.4, "PBE0-D3(BJ)": 48.4, "r²SCAN-D4": 42.7, "LC-ωPBE-D3(BJ)": 46.2, "CCSD(T)": 51.4, "ωB97M-V in C-PCM": 45.2}, "energy_without_thermal_terms_by_ωB97M-V_kJ_per_mol": -27.7, "centre": "Si2", "centre's_charge": 1.93, "centre's_neighbours": [{"atoms": "Si2–O7", "group": "OH(Si), which leaves", "length_ang": 1.94, "bond_order": 0.35, "charge": -0.85, "hydrogen_bonds_accepted": 0}, {"atoms": "Si2–O1", "group": "OH", "length_ang": 1.666, "bond_order": 0.71, "charge": -0.87, "hydrogen_bonds_accepted": 1, "angle_from_the_leaving_atom": 85}, {"atoms": "Si2–O3", "group": "O(Si)", "length_ang": 1.651, "bond_order": 0.67, "charge": -1.01, "hydrogen_bonds_accepted": 0, "angle_from_the_leaving_atom": 84}, {"atoms": "Si2–O5", "group": "O(Si)", "length_ang": 1.641, "bond_order": 0.71, "charge": -1.01, "hydrogen_bonds_accepted": 0, "angle_from_the_leaving_atom": 90}, {"atoms": "Si2–F9", "group": "F", "length_ang": 1.687, "bond_order": 0.53, "charge": -0.63, "hydrogen_bonds_accepted": 0, "angle_from_the_leaving_atom": 176}]}, {"point": "saddle 3", "what": "Between the two ends of its descents, Si2–O7 breaks.", "unstable_mode_per_cm": "126i", "that_mode_mostly_changes": ["Si2–O7"], "free_energy_at_25_C_kJ_per_mol": {"ωB97M-V": 41.7, "PBE0-D3(BJ)": 49.7, "r²SCAN-D4": 44.4, "LC-ωPBE-D3(BJ)": 48.4, "CCSD(T)": 48.7, "ωB97M-V in C-PCM": 42.6}, "energy_without_thermal_terms_by_ωB97M-V_kJ_per_mol": -25.2, "note": "By ωB97M-V, with the thermal terms, it lies under a neighbouring minimum, and so is no barrier from that side.", "centre": "Si2", "centre's_charge": 1.96, "centre's_neighbours": [{"atoms": "Si2–O7", "group": "OH(Si), which leaves", "length_ang": 2.283, "bond_order": 0.19, "charge": -0.87, "hydrogen_bonds_accepted": 0}, {"atoms": "Si2–O1", "group": "OH", "length_ang": 1.648, "bond_order": 0.73, "charge": -0.87, "hydrogen_bonds_accepted": 1, "angle_from_the_leaving_atom": 80}, {"atoms": "Si2–O3", "group": "O(Si)", "length_ang": 1.626, "bond_order": 0.71, "charge": -1.01, "hydrogen_bonds_accepted": 0, "angle_from_the_leaving_atom": 79}, {"atoms": "Si2–O5", "group": "O(Si)", "length_ang": 1.62, "bond_order": 0.74, "charge": -1.01, "hydrogen_bonds_accepted": 0, "angle_from_the_leaving_atom": 83}, {"atoms": "Si2–F9", "group": "F", "length_ang": 1.648, "bond_order": 0.57, "charge": -0.61, "hydrogen_bonds_accepted": 0, "angle_from_the_leaving_atom": 178}]}, {"point": "the products' complex", "molecules": "Si₃H₇O₃F + SiH₄O + 3 H₂O", "free_energy_at_25_C_kJ_per_mol": {"ωB97M-V": 18.7, "PBE0-D3(BJ)": 17.2, "r²SCAN-D4": 15.4, "LC-ωPBE-D3(BJ)": 20.3, "CCSD(T)": 22.0, "ωB97M-V in C-PCM": 21.7}, "energy_without_thermal_terms_by_ωB97M-V_kJ_per_mol": -45.0, "centre": "Si2", "centre's_charge": 2.0, "centre's_neighbours": [{"atoms": "Si2–O7", "group": "OH(Si), which leaves", "length_ang": 3.784, "bond_order": 0, "charge": -0.9, "hydrogen_bonds_accepted": 1}, {"atoms": "Si2–O1", "group": "OH", "length_ang": 1.617, "bond_order": 0.78, "charge": -0.91, "hydrogen_bonds_accepted": 1}, {"atoms": "Si2–O3", "group": "O(Si)", "length_ang": 1.604, "bond_order": 0.75, "charge": -1.02, "hydrogen_bonds_accepted": 0}, {"atoms": "Si2–O5", "group": "O(Si)", "length_ang": 1.609, "bond_order": 0.74, "charge": -1.02, "hydrogen_bonds_accepted": 0}, {"atoms": "Si2–F9", "group": "F", "length_ang": 1.609, "bond_order": 0.62, "charge": -0.58, "hydrogen_bonds_accepted": 0}]}], "barrier": {"at_25_C_kJ_per_mol": {"ωB97M-V": 58.8, "PBE0-D3(BJ)": 63.3, "r²SCAN-D4": 52.1, "LC-ωPBE-D3(BJ)": 62.5, "CCSD(T)": 72.9, "ωB97M-V in C-PCM": 67.3}, "range_over_the_methods_kJ_per_mol": 20.8, "that_range_as_percent_of_ωB97M-V's_barrier": 35, "by_ωB97M-V_it_runs": "from the separate reactants to saddle 1", "its_parts_by_ωB97M-V_kJ_per_mol": {"energy_in_a_vacuum": 0.6, "the_continuum": -10.8, "zero_point_energy": 9.8, "thermal_enthalpy": -3.8, "minus_T_times_entropy": 63.0}, "the_same_rise_by_the_structures'_B3LYP-D4_kJ_per_mol": 69.2}, "rates": [{"celsius": 25, "barrier_by_ωB97M-V_kJ_per_mol": 58.8, "log10_of_the_rate_per_second_with_1_mol_per_L_of_etchant": {"ωB97M-V": 2.5, "PBE0-D3(BJ)": 1.7, "r²SCAN-D4": 3.7, "LC-ωPBE-D3(BJ)": 1.9, "CCSD(T)": 0.0, "ωB97M-V in C-PCM": 1.0}, "log10_of_the_dilute_rate_constant_from_the_separate_reactants_by_ωB97M-V_L_per_mol_s": 2.5}, {"celsius": 80, "barrier_by_ωB97M-V_kJ_per_mol": 70.4, "log10_of_the_rate_per_second_with_1_mol_per_L_of_etchant": {"ωB97M-V": 2.5, "PBE0-D3(BJ)": 1.8, "r²SCAN-D4": 3.5, "LC-ωPBE-D3(BJ)": 1.9, "CCSD(T)": 0.4, "ωB97M-V in C-PCM": 1.2}}], "net_reaction": {"about": "That bond's reaction with the neutral reagent, between separate molecules in the continuum with no explicit water, each at 1 mol/L but for water, which is pure. Against eight measured equilibria, ωB97M-V's net reactions are 28 kJ/mol (109%) too favourable for the four in which HF replaces a borate's OH, and 6 (47%) off on average for the rest. Against the NBS tables (Wagman et al., J. Phys. Chem. Ref. Data 11, Suppl. 2, 1982), ωB97M-V in SMD hydrates a lone HF 14 kJ/mol (43%) too weakly, and a water 4 kJ/mol (16%) too strongly, which by itself makes the side with HF too high.", "smiles": "F + O[Si](O[SiH3])(O[SiH3])O[SiH3] >> O[SiH3] + O[Si](F)(O[SiH3])O[SiH3]", "free_energy_at_25_C_kJ_per_mol": {"ωB97M-V": -27.0, "PBE0-D3(BJ)": -24.5, "r²SCAN-D4": -29.9, "LC-ωPBE-D3(BJ)": -22.6, "CCSD(T)": -26.2, "ωB97M-V in C-PCM": -24.2}, "energy_without_thermal_terms_by_ωB97M-V_kJ_per_mol": -20.9}, "starts_in_the_search": 9471, "series": ["Si–OSiH₃, with OH or OSiH₃ on the centre, in which what changes is the number of OSiH₃ groups on the centre", "Si(OSiH₃)₂R–OSiH₃, in which what changes is the group R on the centre", "Si(OH)–OSiH₃, with OSiH₃ or NHSiH₃ on the centre, in which what changes is the number of NHSiH₃ groups on the centre", "M(OSiH₃)₂(OH)–OSiH₃, in which what changes is the element M", "Si(OSiH₃)₂(OH)–OSiH₃ with each etchant"], "structures_ang": {"the separate cluster": ["O -2.136 1.673 -0.412", "Si -0.853 0.694 -0.181", "O -0.679 -0.334 -1.424", "Si -0.400 -1.881 -1.924", "O -1.164 -0.119 1.180", "Si -0.639 -0.753 2.608", "O 0.509 1.562 -0.025", "Si 2.131 1.660 -0.311", "H -2.162 2.243 -1.194", "H -0.120 -2.741 -0.749", "H 0.766 -1.879 -2.837", "H -1.598 -2.378 -2.639", "H -0.802 -2.225 2.562", "H 0.788 -0.408 2.813", "H -1.459 -0.191 3.706", "H 2.403 2.894 -1.083", "H 2.575 0.473 -1.080", "H 2.839 1.712 0.989"], "the reactants' complex": ["O 0.556 -1.788 0.071", "Si 0.544 -0.440 -0.851", "O -0.527 0.636 -0.280", "Si -1.962 1.426 -0.460", "O 2.012 0.249 -0.852", "Si 2.866 1.621 -0.509", "O 0.121 -0.903 -2.341", "Si 0.183 -0.685 -3.974", "F 1.849 -1.352 2.352", "O -1.965 -2.296 1.209", "O -1.922 -0.067 2.787", "O 0.625 0.588 2.993", "H 1.068 -1.736 0.915", "H -2.025 2.028 -1.814", "H -2.030 2.488 0.566", "H -3.089 0.479 -0.292", "H 2.384 2.199 0.770", "H 4.293 1.248 -0.395", "H 2.683 2.606 -1.600", "H 1.461 -0.032 -4.343", "H 0.085 -2.014 -4.619", "H -0.955 0.165 -4.395", "H 1.324 -0.485 2.643", "H -2.628 -2.212 0.507", "H -1.101 -2.209 0.751", "H -1.990 -0.889 2.237", "H -2.304 -0.300 3.647", "H -0.354 0.368 2.911", "H 0.796 1.307 2.364"], "saddle 1": ["O 0.743 -1.740 0.069", "Si 0.634 -0.204 -0.561", "O -0.512 0.798 0.060", "Si -2.031 1.238 -0.400", "O 1.951 0.497 -1.242", "Si 3.282 1.341 -0.754", "O -0.164 -0.664 -1.968", "Si 0.079 -0.508 -3.578", "F 1.622 0.264 1.223", "O -1.761 -2.505 1.012", "O -1.972 -0.523 2.823", "O 0.199 0.712 3.108", "H 1.238 -1.772 0.902", "H -2.006 1.923 -1.716", "H -2.541 2.177 0.626", "H -2.930 0.063 -0.481", "H 2.915 2.547 0.022", "H 4.217 0.495 0.023", "H 3.965 1.772 -1.999", "H 1.312 -1.213 -4.012", "H -1.085 -1.109 -4.274", "H 0.187 0.919 -3.976", "H 0.826 0.533 2.261", "H -2.405 -2.370 0.300", "H -0.885 -2.327 0.599", "H -1.911 -1.268 2.162", "H -2.254 -0.931 3.656", "H -0.707 0.193 2.985", "H -0.006 1.663 3.132"], "intermediate 1": ["O 1.198 -1.388 -0.698", "Si 0.084 -0.737 0.381", "O 0.304 -0.768 2.033", "Si -0.059 -1.789 3.271", "O -1.343 -0.080 -0.222", "Si -2.865 -0.748 -0.243", "O 0.919 0.817 0.311", "Si 1.408 1.709 1.618", "F -0.698 -2.307 0.469", "O 1.262 1.867 -1.966", "O -1.286 1.870 -2.217", "O 2.200 -0.286 -2.975", "H 1.026 -2.324 -0.884", "H 0.611 -3.102 3.102", "H 0.443 -1.149 4.511", "H -1.522 -1.995 3.394", "H -3.277 -1.198 1.106", "H -2.968 -1.865 -1.210", "H -3.768 0.343 -0.683", "H 2.484 1.049 2.393", "H 1.958 2.965 1.045", "H 0.284 2.065 2.516", "H 1.863 -0.783 -2.186", "H 1.186 1.467 -1.009", "H 0.278 1.974 -2.220", "H -1.363 1.256 -1.450", "H -1.717 2.693 -1.936", "H 1.717 -0.646 -3.736", "H 1.643 1.088 -2.515"], "saddle 2": ["O 0.136 -1.837 -0.601", "Si 0.291 -0.353 -1.366", "O -1.030 0.598 -1.699", "Si -2.037 0.866 -2.973", "O 1.799 0.257 -1.670", "Si 2.769 1.451 -1.090", "O 0.279 0.401 0.318", "Si -0.845 1.514 0.857", "F 0.227 -1.100 -2.904", "O -0.029 -1.869 3.468", "O -1.697 -2.285 1.391", "O 1.679 -0.660 1.976", "H 0.117 -2.586 -1.215", "H -2.998 1.911 -2.547", "H -1.284 1.349 -4.156", "H -2.782 -0.365 -3.333", "H 3.369 1.074 0.213", "H 3.855 1.654 -2.078", "H 2.015 2.718 -0.928", "H -0.451 1.784 2.262", "H -0.780 2.777 0.093", "H -2.219 0.965 0.851", "H -0.730 -2.021 2.776", "H -2.397 -1.620 1.302", "H -0.433 -1.277 4.122", "H -1.068 -2.098 0.652", "H 1.013 -0.128 1.172", "H 1.047 -1.123 2.638", "H 2.186 0.007 2.469"], "intermediate 2": ["O -0.198 -1.945 -0.257", "Si 0.264 -0.746 -1.317", "O -0.814 0.387 -1.847", "Si -1.748 0.656 -3.180", "O 1.864 -0.477 -1.570", "Si 3.034 0.628 -1.226", "O 0.342 0.379 0.262", "Si -0.600 1.762 0.507", "F 0.092 -1.735 -2.672", "O -2.108 -1.624 1.715", "O 1.553 -0.568 2.253", "O -0.562 -0.949 3.852", "H -0.344 -2.805 -0.680", "H -0.906 0.769 -4.395", "H -2.733 -0.438 -3.358", "H -2.461 1.933 -2.949", "H 2.516 2.007 -1.398", "H 3.527 0.460 0.162", "H 4.150 0.397 -2.172", "H -0.220 2.214 1.866", "H -0.252 2.800 -0.481", "H -2.039 1.436 0.478", "H -1.447 -1.714 0.989", "H 2.182 0.066 2.631", "H -2.720 -0.935 1.414", "H 0.836 -0.689 2.937", "H 0.862 -0.001 1.084", "H -0.872 -0.115 4.236", "H -1.198 -1.150 3.117"], "saddle 3": ["O 0.139 -1.809 -0.671", "Si 0.240 -0.506 -1.673", "O -1.040 0.497 -1.724", "Si -2.316 0.935 -2.675", "O 1.697 0.150 -1.937", "Si 2.733 1.309 -1.375", "O 0.441 0.528 0.352", "Si -0.649 1.667 0.892", "F 0.049 -1.284 -3.114", "O -0.163 -1.657 3.601", "O 1.893 -0.696 2.133", "O -1.727 -2.020 1.393", "H 0.100 -2.667 -1.125", "H -1.825 1.458 -3.972", "H -3.197 -0.234 -2.909", "H -3.056 1.990 -1.949", "H 3.379 0.877 -0.116", "H 3.769 1.476 -2.421", "H 2.027 2.595 -1.175", "H -0.212 2.079 2.249", "H -0.632 2.836 -0.011", "H -2.018 1.110 0.977", "H -0.780 -1.820 2.842", "H 2.417 -0.076 2.662", "H -0.031 -2.524 4.013", "H 1.214 -1.071 2.755", "H 1.019 0.063 1.039", "H -2.374 -1.307 1.286", "H -1.092 -1.901 0.651"], "the products' complex": ["O 0.535 0.697 2.066", "Si -0.058 1.697 0.943", "O -1.609 1.451 0.618", "Si -3.139 0.850 0.704", "O 0.824 1.674 -0.402", "Si 0.991 1.878 -2.031", "O -0.153 -1.785 -0.536", "Si -1.144 -1.569 -1.838", "F 0.086 3.176 1.558", "O 3.168 -0.087 1.531", "O -0.459 -1.709 2.145", "O 2.470 -1.565 -0.653", "H 0.126 -0.223 2.165", "H -3.091 -0.628 0.638", "H -3.760 1.275 1.980", "H -3.909 1.384 -0.441", "H 2.135 2.787 -2.268", "H 1.260 0.560 -2.647", "H -0.248 2.460 -2.595", "H -1.548 -0.147 -1.978", "H -2.356 -2.389 -1.612", "H -0.464 -1.994 -3.087", "H -0.464 -1.846 1.164", "H 3.516 -0.629 2.255", "H 2.282 0.211 1.835", "H -1.387 -1.753 2.420", "H 0.842 -1.665 -0.622", "H 2.784 -1.088 -1.436", "H 2.772 -1.025 0.123"]}, "run_times": ["search by a learned potential (OrbMol-v2) plus a model of solvation (29 atoms): 824 s on 32 vCPUs (AMD EPYC).", "convergence of saddles, with the descents to their ends, by B3LYP-D4 in C-PCM water, in PySCF, 6 runs (29 atoms): 622 to 1,164 s each on 16 vCPUs (AMD EPYC, Intel Xeon).", "relaxation of the lowest candidates by B3LYP-D4 in C-PCM water, in PySCF, 5 runs (29 atoms): 143 to 898 s each on 16 vCPUs (AMD EPYC).", "vibrations by B3LYP-D4 in C-PCM water, in PySCF, 8 runs (29 atoms): 618 to 793 s each on 32 vCPUs (AMD EPYC, Intel Xeon).", "def2-TZVPD single points in PySCF, in four functionals in SMD water, and in ωB97M-V also in C-PCM and a vacuum, 10 runs (29 atoms): 492 to 636 s each on 8 vCPUs (AMD EPYC, Intel Xeon).", "search by a learned potential (OrbMol-v2) plus a model of solvation, 5 runs (11 to 29 atoms): 109 to 1,123 s each on 16 vCPUs (AMD EPYC).", "relaxation of the lowest candidates by B3LYP-D4 in C-PCM water, in PySCF (18 atoms): 395 s on 8 vCPUs (AMD EPYC).", "vibrations by B3LYP-D4 in C-PCM water, in PySCF, 2 runs (14 to 18 atoms): 130 to 315 s each on 16 vCPUs (AMD EPYC).", "relaxation of the lowest candidates by B3LYP-D4 in C-PCM water, in PySCF, 8 runs (2 to 14 atoms): 12 to 327 s each on 4 vCPUs (AMD EPYC, Intel Xeon).", "vibrations by B3LYP-D4 in C-PCM water, in PySCF, 4 runs (2 to 11 atoms): 7 to 113 s each on 4 vCPUs (AMD EPYC, Intel Xeon).", "def2-TZVPD single points in PySCF, in four functionals in SMD water, and in ωB97M-V also in C-PCM and a vacuum, 6 runs (2 to 18 atoms): 11 to 286 s each on 4 vCPUs (AMD EPYC, Intel Xeon).", "search by a learned potential (OrbMol-v2) plus a model of solvation, 2 runs (2 to 6 atoms): 11 to 18 s each on 4 vCPUs (AMD EPYC)."]}